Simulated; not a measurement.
{"formula": "Lu2WO6", "space_group": "P2/c", "property": "doping limits", "method": {"name": "r²SCAN supercells of the charged native defects, at one k-point, corrected for their size, and set against HSE06's band edges", "program": "VASP 6.6.1, with our DFT code for the band edges and the permittivity, and pydefect 0.10.1 for the correction", "known_error": "Where two crystals' limits differed by 0.75 eV or more, the one with the lower value had reached the higher measured carrier density in 26 of 26 p-type pairs, mostly against three oxides, and 36 of 47 n-type ones, and in wide gaps the limits can be too hopeful by 0.7 eV or more."}, "notes": ["The limits are from vacancies of Lu, W and O; the vacancy of a whole WO₆ ion; interstitial Lu, W and O; the antisites O on Lu, O on W, Lu on O, W on O, W on Lu and Lu on W. Of the sites of O, only three were calculated. Net charges are in brackets, with any spin. With its electrons paired, each is taken at its usual charges, or, if it has none, at growing charges of both signs, up to one that is too great for it, and beyond 4 only as far as its ions' full charges lead. Unpaired electrons are tried where one of those states has a level for them. A listed state needn't be the defect's stable one anywhere in the gap, and at a high charge may include carriers that the host traps beside it. No molecular ion was calculated as an interstitial. The supercell has 72 atoms, and its images lie 9.2 Å apart. There, at one mean-value k-point, away from Γ, VASP relaxed 131 defect structures with PBEsol, and then, with r²SCAN, each defect's best at each charge that it held. A relaxation stops, often at its first step in the second functional, once it is predicted to gain under 4 meV more in the first or 8 meV in the second, and that gain is counted. One that runs out of steps may have up to 50 meV left. The size correction (after Kumagai and Oba) uses a static permittivity of 16 to 29 by axis.", "A limit is the Fermi level at which the first of these native defects costs nothing, and says nothing of whether a dopant dissolves or is shallow.", "The remaining notes are on the crystal's structure and ground state.", "In a wide-gap oxide of Ti, V, Nb, Ta, Mo or W, the gap in r²SCAN is typically 0 to 15% below the measured edge of absorption, by our tests.", "With spin–orbit coupling a gap in r²SCAN is usually too narrow, so it needn't be nearer the real one than the gap without."], "caution": "The crystal's structure or ground state is in some doubt; see the notes after the results.", "values": {"host_band_gap_eV": 4.71, "p_type_limit_above_valence_band_eV": 1.59, "n_type_limit_below_conduction_band_eV": null, "growth_for_these_limits": "the best for each doping"}, "structure": {"cell": {"a": 7.536, "b": 5.258, "c": 11.195, "beta": 104.74}, "sites": [["Lu", "2e", 0, 0.1833, 0.25], ["Lu", "2f", 0.5, 0.2395, 0.25], ["Lu", "4g", 0.2963, 0.3167, 0.9213], ["W", "4g", 0.2213, 0.2438, 0.6132], ["O", "4g", 0.012, 0.142, 0.8863], ["O", "4g", 0.1326, 0.3466, 0.4499], ["O", "4g", 0.2105, 0.4827, 0.2291], ["O", "4g", 0.2894, 0.036, 0.7744], ["O", "4g", 0.3476, 0.0332, 0.0696], ["O", "4g", 0.4396, 0.4588, 0.604]], "relaxed_in": "r²SCAN", "starting_structure": "a measured one from the Crystallography Open Database"}, "ground_state": {"method": "r²SCAN", "program": "our DFT code", "energy_above_hull_meV_per_atom": 0, "magnetic_order": "none"}, "notes_on_the_results": {"notes": ["Aligned by the mean electrostatic potential, HSE06's valence-band top lies 0.84 eV below r²SCAN's, and its conduction-band bottom 0.44 eV above r²SCAN's, whose gap is 3.43 eV with the supercell's settings. These values leave out spin–orbit coupling, which narrows the ground state's gap by 0.16 eV. HSE06 can make a gap this wide too narrow, and both limits too hopeful. In our tests the limits were up to 0.7 eV too hopeful in main-group oxides and nitrides, and the gaps fell shortest in salts, while those of titanates and a tantalate were about right. The chemical potentials are bounded by the crystal's competing phases, calculated in our DFT code with r²SCAN at 0 K, and by O₂ at 1000 K and 1 bar, with free energies from CODATA and the NIST-JANAF tables. Any lower form of its own formula is ignored.", "p-type limit: 1.59 eV, counted from the valence-band top into the gap. With the Fermi level there, W on Lu (3+) costs nothing. This is in the growth that favours p-type doping most, with chemical potentials, counted from the elements at 0 K, of −8.05 eV for Lu, −6.85 eV for W and −1.10 eV for O, in equilibrium with O₂ gas at 1000 K and 1 bar and solid Lu₆WO₁₂ from the Materials Project.", "In that growth, with the Fermi level at the valence-band top, the formation energies, in the order in which the donors would pin it, are −4.78 eV for W on Lu (3+), −2.85 eV for the O vacancy (2+), −5.25 eV for the WO₆ vacancy (6+), −4.13 eV for Lu on O (5+), −4.91 eV for interstitial W (6+), −1.58 eV for W on Lu (2+, spin 1/2), −4.51 eV for Lu on O (6+, spin 1/2), −4.50 eV for W on O (7+, spin 1/2), −4.98 eV for W on O (8+), −3.02 eV for interstitial W (5+, spin 1/2), −3.13 eV for W on O (6+), −1.31 eV for interstitial Lu (3+), −1.22 eV for Lu on O (4+, spin 1/2), −0.73 eV for W on O (5+, spin 1/2), 1.66 eV for W on O (4+), 1.73 eV for Lu on O (3+), 2.11 eV for interstitial Lu (2+, spin 1/2), 4.03 eV for W on O (3+, spin 1/2), 1.58 eV for the O vacancy (+, spin 1/2), 5.18 eV for Lu on O (2+, spin 1/2), 7.06 eV for W on O (2+), 9.91 eV for O on W (2+), 5.67 eV for O on Lu (+), 8.78 eV for O on W (+, spin 1/2), 9.19 eV for Lu on O (+) and 10.52 eV for W on O (+, spin 1/2). Where a defect costs more at a greater charge, by these energies it never takes that charge with the Fermi level in the gap. W on Lu (3+) has 7 O at 1.86 to 2.27 Å, where Lu had 7 O at 2.19 to 2.37 Å.", "n-type limit: not settled, since the whole cell rearranged around one form of O on Lu (5−), which might pin first. The structures that did settle put it at 0.20 eV or more, counted from the conduction-band bottom into the gap. With the Fermi level at that value, the Lu vacancy (3−) and Lu on W (3−) cost nothing. This is with chemical potentials, counted from the elements at 0 K, of −4.92 eV for Lu, 0.00 eV for W and −3.28 eV for O, in equilibrium with elemental W.", "In that growth, with the Fermi level at the conduction-band bottom, the formation energies, in the order in which the acceptors would pin it, are −0.61 eV for the Lu vacancy (3−), −0.61 eV for Lu on W (3−), 1.73 eV for O on Lu (5−), 1.06 eV for interstitial O (2−), 3.40 eV for the W vacancy (6−), 3.27 eV for O on Lu (4−, spin 1/2), 4.75 eV for the W vacancy (5−, spin 1/2), 2.24 eV for Lu on W (2−, spin 1/2), 7.25 eV for O on W (6−), 2.45 eV for the Lu vacancy (2−, spin 1/2), 4.68 eV for O on Lu (3−), 8.57 eV for O on W (5−, spin 1/2), 9.35 eV for O on W (4−), 6.48 eV for O on Lu (2−, spin 1/2), 3.34 eV for interstitial O (−, spin 1/2), 10.20 eV for O on W (3−, spin 1/2), 12.64 eV for O on W (2−, spin 1), 8.62 eV for O on Lu (−) and 15.30 eV for O on W (−, spin 1/2). Around the Lu vacancy (3−), its 7 nearest O (at first 2.19 to 2.37 Å away) move by up to 0.3 Å outwards.", "O on Lu (3+), O on Lu (2+), O on W (4+) and O on W (3+) are left out, since each doesn't hold that charge here, and takes electrons from the valence band or from distant atoms. O on W (8−), O on W (7−), Lu on O (−), W on O (2−) and W on O (−) are left out, since each doesn't hold that charge here, and gives electrons to the conduction band or to distant atoms. Whether a defect holds a charge was tested only in PBEsol or r²SCAN, so a state that is left out might be held with the Fermi level between r²SCAN's band edge and HSE06's. A hole or an electron in a wide orbital that is made of a band's own states is taken to move with that band's edge from r²SCAN to HSE06. The formation energies above include that change, which is 0.44 eV for the O vacancy (+, spin 1/2) and 1.68 eV for O on W (2+).", "The remaining notes are on the crystal's structure and ground state.", "Learned potentials relaxed some other structures of this formula and put them higher, and DFT didn't calculate them, so one may still be lower.", "The ground state's band edges weren't searched for again with spin–orbit coupling, so its gap with that may be too wide."]}, "run_times": {"this_property": ["Our DFT code, r²SCAN single point (36 atoms, 24 k-points): 49 s on 4 vCPUs (Intel Xeon Platinum 8488C).", "Our DFT code, HSE06 single point with band energies (36 atoms, 12 k-points, bands at 3 k-points): 3.9 min on 16 vCPUs (AMD EPYC).", "Our DFT code, r²SCAN single point with band energies (36 atoms, 50 k-points, bands at 4 k-points): 32 s on 4 vCPUs (Intel Xeon 6975P-C).", "Our DFT code, r²SCAN DFPT Γ-point phonons, permittivity and Born charges with their ground state (36 atoms, 24 k-points, further k-points of its own for the field's response): 1.8 min on 16 vCPUs (AMD EPYC).", "pydefect, finite-size charge corrections, 178 runs: 2 to 4 s each on 4 vCPUs (AMD EPYC), summing to 7.4 min.", "Its runs, timed or not, include those on the perfect crystal, and any on an element, but not those behind its hull of competing phases."]}}